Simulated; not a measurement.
{"formula": "YMnCrO6", "space_group": "P-31c", "property": "electric field gradients and quadrupole couplings", "method": {"name": "r²SCAN+U (U = 1.7 eV on Mn and 1 eV on Cr)", "program": "dft", "known_error": "In our tests on 74 crystals, none a known magnet or with a U, 83 quadrupole couplings lay typically 10% from the measured ones, but small ones can be far off, and in four salts with nearly degenerate d orbitals Fe's Mössbauer splittings were mostly 1.6 to 3 times too large."}, "notes": ["The gradients are for atoms at rest. Vzz is the tensor's principal value of largest size. A coupling is the size of eQVzz/h, for the isotope's tabulated quadrupole moment Q (Stone, IAEA, INDC(NDS)-0833, 2021).", "The gradients are those of the magnetic state, whose order, uneven filling of the orbitals or slight distortion can give a site a gradient or an asymmetry that the structure's symmetry forbids. Where it makes a site's atoms differ, the largest is given. An NQR line leaves out the hyperfine field of that order, which would split it.", "The remaining notes are on the crystal's structure and ground state.", "In our tests on oxides, the gap in r²SCAN with a U missed measured ones by 0.5 eV on average, and was about as often too wide as too narrow.", "r²SCAN+U can choose the wrong magnetic order, or give one to a crystal that really has none."], "caution": "The crystal's structure or ground state is in some doubt; see the notes after the results.", "values": {"sites": {"Y": {"Vzz_1e21_V_per_m2": -3.06, "asymmetry": 0.0}, "Mn": {"Vzz_1e21_V_per_m2": 0.42, "asymmetry": 0.0, "Vzz_axis": "along c", "isotope": "55Mn", "quadrupole_coupling_size_MHz": 3.36, "highest_NQR_line_MHz": 1.01}, "Cr": {"Vzz_1e21_V_per_m2": -8.31, "asymmetry": 0.0, "isotope": "53Cr", "quadrupole_coupling_size_MHz": 30.1, "highest_NQR_line_MHz": 15.1}, "O": {"Vzz_1e21_V_per_m2": -4.1, "asymmetry": 0.44, "isotope": "17O", "quadrupole_coupling_size_MHz": 2.54, "highest_NQR_line_MHz": 0.734}}}, "structure": {"cell": {"a": 4.909, "c": 9.695}, "sites": [["Y", "2b", 0, 0, 0], ["Mn", "2c", "1/3", "2/3", 0.25], ["Cr", "2d", "2/3", "1/3", 0.25], ["O", "12i", 0.0032, 0.3726, 0.643]], "relaxed_in": "r²SCAN+U (U = 1.7 eV on Mn and 1 eV on Cr)", "starting_structure": "a calculated one from the Open Quantum Materials Database"}, "ground_state": {"method": "r²SCAN+U", "program": "dft", "energy_above_hull_meV_per_atom": 91, "magnetic_order": "ferromagnetic"}, "notes_on_the_results": {"notes": ["By Löwdin's projections, Mn's d orbitals hold 4.97 electrons, and dxy + dx²−y² − (dxz + dyz)/2 − dz² is +0.01, with z along the axis of Vzz. These counts move charge from anions to cations, so they compare only between sites with like neighbours, and to about 0.03 electron. A positive imbalance makes Vzz more positive, but uneven p orbitals, which aren't counted, often outweigh it.", "The remaining notes are on the crystal's structure and ground state.", "The electrons with a U may settle in several states, and this is the lowest that a search found in this cell."]}, "run_times": {"this_property": ["r²SCAN+U single point with electric field gradients (18 atoms, 256 k-points, spin-polarised): 16 s on 16 vCPUs (AMD EPYC).", "r²SCAN+U single point (18 atoms, 256 k-points, spin-polarised): 21 s on 16 vCPUs (AMD EPYC).", "Together these used 9.9 vCPU-minutes."]}}